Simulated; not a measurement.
{"formula": "Ba2Mg4InGe3", "space_group": "P-4m2", "property": "optical response and colour of a metal", "method": {"name": "r²SCAN", "program": "dft", "known_error": "In our tests on 21 metals, its reflectance near 633 nm missed the measured one by 4 percentage points in the median, but by 19 to 28 in copper, TiN and AuAl₂, and in an earlier test by 38 in VN."}, "notes": ["The spectrum is that of independent particles, without local fields or spin–orbit coupling. The free electrons' damping isn't calculated, but taken as 0.1 eV. The transitions between bands are smeared by 0.1 eV, and their lifetimes, which would smooth peaks and dips, are left out.", "A reflectance is a flat surface's at normal incidence, and the colour is that of its mirror reflection in daylight. They and ε are means over polarisations. The film is free-standing and has that mean ε, and the sunlight is AM1.5G. The sphere is far smaller than the wavelength, and a value for a range is a mean over photon energy. The dip is the lowest clear local minimum from 390 to 750 nm, and its place is only rough.", "The lowest plasmon is taken as the first energy at which ε₁ rises through zero with an ε₂ under 2, or under 5 if that zero is sharp. The strongest peak of energy loss can lie far higher. Over 8 eV ε₁ often grazes zero, so the plasmon can be many eV wide, and another zero could have counted. Its energy hasn't been tested against measurement."], "structure": {"cell": {"a": 4.691, "c": 11.697}, "sites": [["Ba", "2g", 0, 0.5, 0.2432], ["Mg", "1a", 0, 0, 0], ["Mg", "1b", 0.5, 0.5, 0], ["Mg", "2g", 0, 0.5, 0.6408], ["In", "1c", 0.5, 0.5, 0.5], ["Ge", "1d", 0, 0, 0.5], ["Ge", "2g", 0, 0.5, 0.8702]], "relaxed_in": "r²SCAN", "starting_structure": "a calculated one from the Alexandria database"}, "values": {"unscreened_plasma_energy_of_free_electrons_eV": 3.67, "least_unscreened_plasma_energy_over_polarisations_eV": 0.86, "polarisation_of_plasmon_and_onset": "across c", "lowest_plasmon_eV": 11.63, "interband_onset_eV": null, "reflectance_percent": {"450 nm": 50, "550 nm": 43, "633 nm": 38, "650 nm": 38}, "permittivity_at_633_nm": {"ε1": 9.4, "ε2": 12}, "dip_in_reflectance": {"wavelength_nm": 650, "reflectance_percent": 38}, "interband_ε2": {"0.5 eV": 13, "0.75 eV": 12, "1 eV": 13, "1.25 eV": 11, "1.5 eV": 9.7, "2 eV": 12, "3 eV": 19, "5 eV": 5.5}, "colour_CIELAB": {"L*": 71, "a*": -2, "b*": -8, "C*": 8}, "sunlight_absorbed_by_an_opaque_piece_percent": 51, "daylight_through_a_10_nm_film_percent": 28, "width_of_hyperbolic_range_eV": 0.19, "absorption_of_a_small_sphere_in_water_um2_per_um3": {"400 to 700 nm": 11, "700 to 1350 nm": 8.4}, "mean_interband_ε2_from_800_to_2500_nm": 12}, "ground_state": {"method": "r²SCAN", "program": "dft", "energy_above_hull_meV_per_atom": 41, "magnetic_order": "none"}, "notes_on_the_results": {"notes": ["The free electrons' plasma energy is 3.67 eV (4.5 across c and 0.9 along c). The plasmon is given for light polarised across c, where the crystal conducts best. That polarisation's ε₁ first rises through zero at 1.60 eV, but with an ε₂ of 9.2 that is too damped to count as a plasmon. The lowest zero that is sharp, or has little loss, is the plasmon at 11.63 eV.", "Up to 8 eV, the mean ε₂ of the transitions between bands has a local peak of 19 at 2.8 eV. For light polarised across c, the ε₂ of the transitions between bands is already over 1 at 0.3 eV, the lowest energy that is looked at, so no onset is given. A clear window, in which it stays under 1 just above the plasmon, is looked for only where the plasmon lies under 5 eV.", "At 633 nm, by axis, ε is 5.1 + 8.1i across c and 18 + 20i along c. Depending on the polarisation, it reflects 32% across c and 49% along c, a contrast of 17 points.", "Between 0.5 and 5 eV, a small sphere of it in water absorbs with its most prominent peak at 1.58 eV, where its cross-section for each volume is 12 μm² per μm³ and ε is −0.34 + 9.3i for the polarisation that absorbs most. By 5 eV that cross-section has risen further, to 95. The sphere's plasmon needs ε₁ near −3.5 and a small ε₂.", "From 0.32 eV to 0.51 eV the crystal is hyperbolic: ε₁ is negative for one polarisation and positive for another, and in both larger in size than ε₂. The loss matters least at 0.40 eV, where ε is −127 + 46i across c and 18 + 15i along c. Its lower end is set by the positive ε₁, and just beyond it ε is 16 + 16i along c. Its upper end is set by the positive ε₁, and just beyond it ε is 16 + 16i along c."]}, "run_times": {"this_property": ["r²SCAN single point with independent-particle optics (10 atoms, 256 k-points, 128-point k-mesh for the optics, 140 bands, k·p interpolation between the k-points): 86 s on 4 vCPUs (AMD EPYC)."]}}